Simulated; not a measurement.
{"formula": "MoTeO6", "space_group": "R-3", "property": "lattice thermal conductivity", "of": {"temperature_K": 600}, "method": {"name": "the phonons' Boltzmann equation with three-phonon, four-phonon and isotope scattering, and wave-like tunnelling between branches, on forces from r²SCAN", "program": "The DFT code, phono3py 4.13 and FourPhonon 1.3, with our own scripts for the force constants", "known_error": "In our test of r²SCAN near 300 K on 7 crystals with such strongly damped phonons, it was typically a factor of 1.4 from the measured value, and mostly too low."}, "notes": ["The crystal is taken as perfectly ordered, and any mixing of its elements on one kind of site, as in a solid solution, would usually lower the conductivity, and greatly if their masses differ widely.", "The conductivity is a mean over directions, for the perfect lattice as it is at 0 K, whether or not that survives to this temperature.", "The force constants were fitted to the forces in 170 randomly displaced supercells, with Born charges found by perturbation theory with r²SCAN.", "The strongest bonds set the cubic forces' share, which says little of a loosely held atom.", "The carriers' medians are weighted by the heat that each mode carries, and that of the free path needn't be the product of the other two. These medians follow whichever modes still carry the heat, so more scattering can raise them.", "Branches are counted from the lowest at each wavevector.", "The phonons' mesh has 1,089 wavevectors, and a listed mode's share of the heat is that of all its equivalent wavevectors together. The modes nearest Γ also stand for the longer waves that the mesh misses, so their shares, and those of the lowest frequencies, depend on the mesh.", "Tunnelling between branches is in the conductivity, and is left out of the shares of the heat and of the medians.", "Wavevectors q are in the reciprocal axes of the conventional cell.", "The values leave out spin–orbit coupling.", "The remaining notes are on the crystal's structure and ground state.", "The gap in r²SCAN is typically 20 to 30% too narrow, by our tests."], "caution": "Some of these results are doubtful; see the notes after them.", "structure": {"cell": {"a": 5.05, "c": 13.12}, "sites": [["Mo", "3a", 0, 0, 0], ["Te", "3b", 0, 0, 0.5], ["O", "18f", -0.0002, 0.3927, 0.2506]], "relaxed_in": "r²SCAN", "starting_structure": "a calculated one from the Alexandria database"}, "values": {"conductivity_W_per_m_K": 9.5, "conductivity_by_axis_W_per_m_K": {"a": 8.5, "b": 8.5, "c": 12}, "isotopically_pure_conductivity_W_per_m_K": 9.5, "conductivity_in_100_nm_grains_W_per_m_K": 7.6, "conductivity_by_axis_within_one_100_nm_grain_W_per_m_K": {"a": 7.0, "b": 7.0, "c": 8.8}, "frequency_below_which_heat_is_carried_in_100_nm_grains_cm-1": {"50%": 106, "90%": 222}, "percent_of_heat_by_the_lowest_three_branches_in_100_nm_grains": 86, "lattice_thermal_diffusivity_mm2_per_s": 3.0, "isochoric_heat_capacity_MJ_per_m3_K": 3.12, "heat_carriers": {"median_free_path_nm": 14, "median_speed_km_per_s": 5.0, "median_lifetime_ps": 2.7, "percent_of_heat_capacity_that_carries_half_the_heat": 2.4}, "frequency_below_which_heat_is_carried_cm-1": {"50%": 97, "90%": 186}, "percent_of_heat_by_frequency_cm-1": {"0 to 50": 17, "50 to 100": 36, "100 to 150": 32, "150 to 200": 6, "200 to 250": 2, "250 to 300": 2, "300 to 350": 2, "over 350": 4}, "percent_of_heat_by_branch": {"1": 33, "2": 34, "3": 23, "4": 1, "5": 1, "6": 1, "7 to 24": 8}, "modes_that_carry_the_most_heat": [{"branch": 2, "at": "q = (1/11, 0, 0)", "equivalent_wavevectors": 6, "frequency_cm-1": 33, "speed_km_per_s": 5.6, "lifetime_ps": 29, "percent_of_heat": 3.9}, {"branch": 1, "at": "q = (1/11, 0, 0)", "equivalent_wavevectors": 6, "frequency_cm-1": 29, "speed_km_per_s": 5.4, "lifetime_ps": 28, "percent_of_heat": 3.5}, {"branch": 3, "at": "q = (0, 0, 1/3)", "equivalent_wavevectors": 2, "frequency_cm-1": 59, "speed_km_per_s": 6.8, "lifetime_ps": 27, "percent_of_heat": 2.5}, {"branch": 3, "at": "q = (1/11, 0, 0)", "equivalent_wavevectors": 6, "frequency_cm-1": 45, "speed_km_per_s": 7.4, "lifetime_ps": 9.8, "percent_of_heat": 2.3}, {"branch": 2, "at": "q = (0, 1/11, 1/3)", "equivalent_wavevectors": 6, "frequency_cm-1": 44, "speed_km_per_s": 4.8, "lifetime_ps": 20, "percent_of_heat": 2.2}, {"branch": 3, "at": "q = (1/11, 0, 1/3)", "equivalent_wavevectors": 6, "frequency_cm-1": 72, "speed_km_per_s": 6.3, "lifetime_ps": 8.3, "percent_of_heat": 1.5}, {"branch": 2, "at": "q = (1/11, 1/11, 1/3)", "equivalent_wavevectors": 6, "frequency_cm-1": 63, "speed_km_per_s": 5.8, "lifetime_ps": 9.1, "percent_of_heat": 1.1}, {"branch": 1, "at": "q = (0, 1/11, 1/3)", "equivalent_wavevectors": 6, "frequency_cm-1": 36, "speed_km_per_s": 3.5, "lifetime_ps": 19, "percent_of_heat": 1.1}], "heat_capacity_weighted_anharmonic_linewidth_percent_of_frequency": 4.1, "cubic_forces_at_classical_thermal_displacements_percent_of_harmonic": 19, "four_phonon_percent_of_heat_carrying_phonons_scattering": 9, "tunnelling_percent_of_conductivity": 7}, "ground_state": {"method": "r²SCAN", "program": "dft", "energy_above_hull_meV_per_atom": 56, "magnetic_order": "none"}, "notes_on_the_results": {"notes": ["The conductivity would be 9% higher without four-phonon scattering, and 1% lower in the relaxation-time approximation.", "Our own correction for the longest sound waves, which phono3py's mesh samples poorly, gives 8% of the conductivity.", "The grains' walls are taken to scatter every phonon. The conductivity in grains includes 0.67 W/(m K) of tunnelling, which was calculated again with the walls' scattering added to the modes' widths. The values by axis within one grain include tunnelling.", "Tunnelling isn't calculated again for the mean values without four-phonon scattering and with one isotope of each element, but is held at 0.67 W/(m K).", "By the fitted force constants, the lowest optical mode at Γ is 174 cm⁻¹, moving the atoms mostly perpendicular to c, with 50% of its kinetic energy on O, 27% on Mo and 23% on Te; and the lowest mode of the waves that double the cell, at q = (0, 1/2, 1), is 69 cm⁻¹, with 54% of its kinetic energy on Te, 34% on Mo and 12% on O. A mode can be low because its atoms are heavy, so these shares needn't show which atom is held most loosely.", "At 600 K its phonons are strongly damped. Heat then also shifts their frequencies, which is left out, and can change the value by a third or more.", "A separate calculation of its harmonic spectrum, by frozen waves, found no imaginary mode at its own wavevectors."]}, "run_times": {"this_property": ["Drawing of randomly displaced supercells: 2 s on 4 vCPUs (Intel Xeon).", "r²SCAN single point, 106 runs: from 11 s (24 atoms, 24 k-points) to 29 s (40 atoms, 12 k-points) on 4 vCPUs (AMD EPYC), summing to 30 min.", "r²SCAN single point, 68 runs: from 5 s (40 atoms, 16 k-points) to 16 s (32 atoms, 24 k-points) on 16 vCPUs, summing to 10 min.", "r²SCAN DFPT permittivity and Born charges with their ground state (8 atoms, 162 k-points, further k-points of its own for the field's response): 12 s on 16 vCPUs (AMD EPYC).", "phono3py and FourPhonon, phonon Boltzmann transport with three-phonon scattering and randomly sampled four-phonon processes, after a fit of force constants to given forces (8 atoms, 1,089 three-phonon q-points): 4.1 min on 16 vCPUs (AMD EPYC).", "Together these used 5.8 vCPU-hours."]}}